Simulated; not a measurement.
{"formula": "Ca3Ga2Sb4", "space_group": "C2/c", "property": "spin–orbit splittings at the band edges", "method": {"name": "r²SCAN with spin–orbit coupling", "program": "dft", "known_error": "In our tests on 11 semiconductors with no atom heavier than tellurium, r²SCAN's split-off energies were typically 5% under the measured ones (in Carrier and Wei, arXiv:cond-mat/0403409), while its gaps are usually too narrow, and its spin splittings have had only one test against measurement (Sakano et al., arXiv:1205.3005)."}, "notes": ["The bands, and so the gap, were made self-consistent with spin–orbit coupling, with no atom moved."], "caution": "The crystal's structure or ground state is in some doubt; see the notes after the results.", "values": {"r²SCAN_gap_without_the_coupling_eV": 0.1, "r²SCAN_gap_with_the_coupling_eV": 0.0}, "structure": {"cell": {"a": 13.793, "b": 10.896, "c": 7.017, "beta": 92.96}, "sites": [["Ca", "4e", 0, 0.1046, 0.25], ["Ca", "8f", 0.1231, 0.3779, 0.9978], ["Ga", "8f", 0.2039, 0.1184, 0.5896], ["Sb", "8f", 0.1107, 0.3295, 0.4874], ["Sb", "8f", 0.1492, 0.0939, 0.9403]], "relaxed_in": "r²SCAN+rVV10", "starting_structure": "a guess, made by putting other elements into another crystal's structure, and relaxing or resizing it with learned potentials"}, "ground_state": {"method": "r²SCAN+rVV10", "program": "dft", "energy_above_hull_meV_per_atom": 50, "magnetic_order": "none"}, "notes_on_the_results": {"notes": ["With the coupling any gap is under 0.05 eV in this functional, so there are no band edges to tell of.", "HSE06 with the coupling keeps a gap, of 0.19 eV.", "The remaining notes are on the crystal's structure and ground state.", "In r²SCAN+rVV10, a gap as narrow as this crystal's is often half the real one, or less."]}, "run_times": {"this_property": ["r²SCAN single point (18 atoms, 24 k-points): 10 s on 4 vCPUs (AMD EPYC).", "r²SCAN single point (18 atoms, 90 k-points): 20 s on 16 vCPUs (Intel Xeon).", "r²SCAN single point with band energies, 4 runs (18 atoms, 48 k-points): from 8 s (bands at 15 k-points) to 64 s (bands at 83 k-points) on 16 vCPUs, summing to 1.7 min.", "r²SCAN+SOC single point with band energies (18 atoms, 30 k-points, with a search for the band edges over many further k-points): 59 s on 16 vCPUs (Intel Xeon).", "Together these used 49 vCPU-minutes."]}}